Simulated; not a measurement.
{"formula": "K3Na3GeI8", "space_group": "R-3m", "property": "Bader charges", "method": {"name": "r²SCAN+rVV10, with Bader's analysis of the density", "program": "our DFT code", "known_error": "In our tests on over 100 crystals, our DFT code's and VASP's mean charges of an element differed by 0.01 e in the median, and by about 0.3 e at most, in perchlorates, where our DFT code's match a calculation with all the electrons."}, "notes": ["Sites are numbered by element in the order of the structure's list, and are given only where an element's atoms differ by 0.05 e or more.", "A Bader charge is not an oxidation state: in a salt it's usually smaller, and in an alloy it also counts how the atoms share the space.", "Our own script averages the atoms' charges, and gives any maximum of the density on a bond between two like atoms of a non-metal or metalloid to those atoms.", "The values leave out spin–orbit coupling.", "The remaining notes are on the crystal's structure and ground state.", "The gap of a halide in r²SCAN+rVV10 is typically 25 to 35% too narrow, by our tests.", "With spin–orbit coupling a gap in r²SCAN+rVV10 is usually too narrow, so it needn't be nearer the real one than the gap without."], "values": {"mean_charges_e": {"K": 0.82, "Na": 0.87, "Ge": 0.79, "I": -0.73}, "charges_of_unlike_sites_e": {"I1": -0.84, "I2": -0.7}, "mean_basin_volumes_Å3": {"K": 22.5, "Na": 10.3, "Ge": 20.1, "I": 55.6}}, "structure": {"cell": {"a": 9.195, "c": 23.938}, "sites": [["K", "9d", 0.5, 0, 0.5], ["Na", "9e", 0.5, 0, 0], ["Ge", "3a", 0, 0, 0], ["I", "6c", 0, 0, 0.2585], ["I", "18h", 0.1589, 0.8411, 0.0713]], "relaxed_in": "r²SCAN+rVV10", "starting_structure": "a calculated one from the Alexandria database"}, "ground_state": {"method": "r²SCAN+rVV10", "program": "our DFT code", "energy_above_hull_meV_per_atom": 21, "magnetic_order": "none"}, "notes_on_the_results": {"notes": ["The basins leave out 4% of the cell, where the density is under 0.001 electrons per bohr³."]}, "run_times": {"this_property": ["Our DFT code, r²SCAN+rVV10 single point with Bader charges (15 atoms, 4×4×4 k-mesh): 72 s on 4 vCPUs (Intel Xeon)."]}}